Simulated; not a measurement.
{"formula": "LaAgAu2", "space_group": "Pmmn", "property": "Bader charges", "method": {"name": "r²SCAN, with Bader's analysis of the density", "program": "our DFT code", "known_error": "In our tests on over 100 crystals, our DFT code's and VASP's mean charges of an element differed by 0.01 e in the median, and by about 0.3 e at most, in perchlorates, where our DFT code's match a calculation with all the electrons."}, "notes": ["A Bader charge is not an oxidation state: in a salt it's usually smaller, and in an alloy it also counts how the atoms share the space.", "Our own script averages the atoms' charges, and gives any maximum of the density on a bond between two like atoms of a non-metal or metalloid to those atoms.", "Electrons between the atoms, as in an electride, count as an atom's unless the density has a maximum there.", "The values leave out spin–orbit coupling."], "values": {"mean_charges_e": {"La": 1.69, "Ag": -0.09, "Au": -0.8}, "mean_basin_volumes_Å3": {"La": 20.8, "Ag": 20.2, "Au": 24.9}}, "structure": {"origin_choice": 2, "cell": {"a": 4.806, "b": 7.023, "c": 5.387}, "sites": [["La", "2a", 0.25, 0.25, 0.1795], ["Ag", "2b", 0.25, 0.75, 0.2673], ["Au", "4e", 0.25, 0.4785, 0.6853]], "relaxed_in": "r²SCAN", "starting_structure": "a calculated one from the Open Quantum Materials Database"}, "ground_state": {"method": "r²SCAN", "program": "our DFT code", "energy_above_hull_meV_per_atom": 31, "magnetic_order": "none"}, "run_times": {"this_property": ["Our DFT code, r²SCAN single point with Bader charges (8 atoms, 480 k-points): 37 s on 4 vCPUs (Intel Xeon)."]}}